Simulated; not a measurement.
{"formula": "Rb2BrF7", "space_group": "C2/c", "property": "refractive index and optical absorption", "method": {"name": "r²SCAN by independent particles, moved to HSE06's gap, without excitons, local fields, phonons or spin–orbit coupling", "program": "dft", "known_error": "In our tests on 54 crystals with direct gaps over 1.2 eV, it missed the refractive index measured below the gap by 3% on average, while Abbe numbers were about a quarter too high, and absorption near the edge was often only half the measured."}, "notes": ["The onsets rest on HSE06's gap, which is too narrow in such halides, and leave out excitons, which lower a real edge and so take back part of that error. In our tests on five, that gap lay from 1.5 eV under the measured edge of absorption to 0.3 above it.", "Coordinates of k are in the reciprocal axes of the conventional cell.", "The remaining notes are on the crystal's structure and ground state.", "The gap of a halide in r²SCAN is typically 25 to 35% too narrow, by our tests."], "caution": "Some of these results are doubtful; see the notes after them.", "structure": {"cell": {"a": 14.309, "b": 6.459, "c": 10.108, "beta": 134.48}, "sites": [["Rb", "8f", 0.1581, 0.1767, 0.2437], ["Br", "4e", 0, 0.7093, 0.25], ["F", "4e", 0, 0.4134, 0.25], ["F", "8f", 0.0802, 0.0267, 0.9172], ["F", "8f", 0.0902, 0.3092, 0.6766], ["F", "8f", 0.1612, 0.3736, 0.9953]], "relaxed_in": "r²SCAN", "starting_structure": "a calculated one from the Alexandria database"}, "values": {"refractive_index_at_long_wavelengths": 1.7, "electronic_permittivity": 2.9, "refractive_index_at_589_nm": 1.75, "refractive_index_at_589_nm_by_polarisation": {"along a": 1.69, "perpendicular to the ab plane": 1.77, "along b": 1.78}, "birefringence_at_long_wavelengths": 0.078, "birefringence_at_589_nm": 0.095, "abbe_number": 23, "onset_of_direct_absorption_at_1_per_μm_eV": 5.07, "onset_above_band_gap_eV": 0.01, "onset_of_direct_absorption_at_10_per_μm_eV": 5.19, "direct_absorption_at_589_nm_per_μm": 0, "efficiency_of_an_ideal_solar_cell_0.5_μm_thick_by_direct_absorption_percent": 0.0}, "ground_state": {"method": "r²SCAN", "program": "dft", "energy_above_hull_meV_per_atom": 43, "magnetic_order": "none"}, "notes_on_the_results": {"notes": ["Every transition is moved up by 1.05 eV, which makes the least direct gap 5.06 eV, as in HSE06. That is also its band gap.", "The transition across r²SCAN's least direct gap, at a point near k = (0.33, 0.47, −0.25), is forbidden or nearly so: its Kane energy 2|p|²/m is under 0.01 eV. The first transition at that point whose mean Kane energy is 1 eV or more lies 0.18 eV higher.", "Some polarisation reaches 1 per μm at 5.06 eV, and at 5.16 eV all of them do, a spread of 0.09 eV. The first polarisation lies at 55° from c and the last at 7° from a, 87° apart.", "Up to 12 eV, the mean ε₂, smoothed by 0.1 eV, has 6 peaks, of which the lowest in energy and the most prominent are 7.3 at 5.4 eV, 3.2 at 6.6 eV, 3.3 at 7.9 eV and 4.9 at 8.4 eV.", "Spin–orbit coupling, which is left out, narrows the least direct gap by 0.14 eV, and may move the onsets by as much."]}, "run_times": {"this_property": ["HSE06 single point with band energies (20 atoms, 18 k-points, bands at 6 k-points): 23 s on 16 vCPUs (Intel Xeon).", "r²SCAN single point with independent-particle optics (20 atoms, 48 k-points, 12-point k-mesh for the optics, 142 bands, k·p interpolation between the k-points): 46 s on 4 vCPUs (Intel Xeon).", "r²SCAN single point with independent-particle optics (20 atoms, 48 k-points, 1 k-point for the optics, 38 empty bands): 32 s on 4 vCPUs (Intel Xeon).", "Together these used 11 vCPU-minutes."]}}